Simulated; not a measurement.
{"formula": "BaCuFeCmO5", "space_group": "P4mm", "property": "magnetic ground state among collinear orders", "method": {"name": "r²SCAN+U (U = 3 eV on Cu and 2.5 eV on Fe)", "program": "dft", "known_error": "On oxides and halides with a U in our tests, it told rightly whether a magnet has a net moment or is an antiferromagnet in 158 of 184, missed measured ordered moments by 0.3 μB on average, and gave an order to 10 of 11 that really have none."}, "notes": ["The moments are spins alone, and a site's is that within a sphere whose radius is about 0.4 of its atom's shortest bond.", "A label such as O1 counts that element's sites, in the structure's order.", "The values with spin–orbit coupling rest on a further run, with no atom moved and the spins started along c. All the others leave it out.", "Nearly all the compounds of Cm from which the hull is built are copies of like elements' compounds, so a missing competing phase is likelier than usual.", "In our tests on ten oxides and oxychlorides of divalent Cu, the gap in r²SCAN with a U missed measured ones by 0.4 eV on average, and was from 1.0 too narrow to 0.4 too wide.", "With spin–orbit coupling a gap in r²SCAN+U is usually too narrow, so it needn't be nearer the real one than the gap without.", "Where Cu is beyond divalent, the gap and the moments can be false: r²SCAN with a U gave both to LaCuO₃, whose films are paramagnetic metals (Wang et al., arXiv:2504.07369, 2025)."], "caution": "Some of these results are doubtful; see the notes after them.", "structure": {"cell": {"a": 3.91, "c": 7.81}, "sites": [["Ba", "1a", 0, 0, 0], ["Cu", "1b", 0.5, 0.5, 0.2513], ["Fe", "1b", 0.5, 0.5, 0.7219], ["Cm", "1a", 0, 0, 0.4706], ["O", "1b", 0.5, 0.5, 0.958], ["O", "2c", 0.5, 0, 0.2778], ["O", "2c", 0.5, 0, 0.6599]], "relaxed_in": "r²SCAN+U (U = 3 eV on Cu and 2.5 eV on Fe)", "starting_structure": "a guess, made by putting other elements into another crystal's structure, with its cell estimated from like compounds, by learned potentials and a fit to DFT's volumes"}, "values": {"magnetic_order": "antiferromagnetic", "kind_of_order_is_decided_in_this_method": true, "net_moment_μB_per_formula_unit": 0.0, "site_moments_μB": {"Cu": [0.59, -0.59], "Fe": [3.7, -3.7], "Cm": [6.48, -6.48], "O1": [0.22, -0.22]}, "with_spin_orbit": {"sizes_of_spin_moments_μB": {"Cu": 0.59, "Fe": 3.69, "Cm": 6.29, "O": {"from": 0.0, "to": 0.22}}}, "without_it_on_the_same_k_points": {"sizes_of_spin_moments_μB": {"Cu": 0.59, "Fe": 3.7, "Cm": 6.48, "O": {"from": 0.0, "to": 0.22}}}, "list_of_orders": [{"order": "the ground state's order (spins opposed in half of the Cm–Fe pairs at 3.40 Å, all of the Fe–Fe pairs at 3.92 Å and half of the Cm–Fe pairs at 6.47 Å)", "energy_meV_per_magnetic_atom": -127}, {"order": "spins opposed in half of the Cm–Fe pairs at 3.40 Å, half of the Fe–Fe pairs at 3.92 Å and half of the Cm–Fe pairs at 6.47 Å", "energy_meV_per_magnetic_atom": -76}, {"order": "Cm opposed to Fe (spins opposed in all of the Cm–Fe pairs at 3.40 Å, none of the Fe–Fe pairs at 3.92 Å and all of the Cm–Fe pairs at 6.47 Å) (0.3 μB on Cu)", "energy_meV_per_magnetic_atom": -22}, {"order": "parallel spins on Fe and Cm with Cu opposed (0.4 μB on Cu)", "energy_meV_per_magnetic_atom": 0}]}, "ground_state": {"method": "r²SCAN+U", "program": "dft", "energy_above_hull_meV_per_atom": 0}, "notes_on_the_results": {"notes": ["By their coarse meshes of k-points, the list's energies can be several meV off.", "Spins are opposed in half of the Cm–Cu pairs at 3.25 Å and in half of the Cm–Fe pairs at 3.39 Å. The pairs that O bridges at over 140° are Cu–O–Cu at 3.91 Å (168°), all opposed; Fe–O–Fe at 3.91 Å (152°), all opposed; and Cu–O–Fe at 4.13 Å (180°), all parallel.", "This is the lowest state found from 16 collinear starts. The list's distances and energies, per Cu or Fe or Cm atom, are from rougher runs with fewer k-points, on the structure relaxed from parallel spins. With the two compared states relaxed and with the full k-points, this state lies 131 meV per Cu or Fe or Cm atom below parallel spins. The list leaves out further states, from −21 up. In the list, the states at −22 and 0 are metals.", "The electrons with a U may settle in several states, and this is the lowest that a search found in this cell."]}}